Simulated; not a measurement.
{"what": "The passage of one Ir atom through monolayer 1H-WSe₂ with one Se vacancy in the upper face.", "series": ["Metals through monolayer 1H-WSe₂ with one Se vacancy in the upper face (the metal changes)", "Ir through openings in monolayer 1H-WSe₂ (the opening changes)", "Ir through sheets with one chalcogen vacancy in the upper face (the sheet changes)"], "method": "Plane-wave PAW DFT in our DFT code, with a smooth cutoff about 570 eV, Gaussian smearing of 0.01 eV, a dipole correction and a search for lower electronic states at each minimum and top. Structures, and every value that names no other method, are from r²SCAN+rVV10 on Γ alone, at its own lattice constant. The values of HSE06+rVV10, rev-vdW-DF2, RPBE are single points at those structures, and not their own minima or saddles. HSE06's rVV10 has our DFT code's own fitted damping. RPBE has no dispersion. Each value under energies includes the change that r²SCAN+rVV10 gave on a Γ-centred 3×3 k-mesh. The periodic cell is neutral, with one guest, and the sheet free-standing, with no substrate, metal film or field. Energies are static, with no zero-point or thermal terms, and with collinear spin and no spin–orbit coupling.", "search": "The learned potential PET-MAD-S 1.6 proposed the structures: it dropped the atom on up to ten spots of each face (or of one, where they're alike) and put it at 16 random places in the sheet, all within 2.5 Å of the defect's middle, and relaxed 13 ways through, of which 2 had their minima relaxed in DFT. The minima and tops given here were then relaxed in r²SCAN+rVV10, with every atom free and the cell fixed, the tops by a climbing elastic band. The atom was also dropped into the widest channel, and straight over the potential's best landing, in r²SCAN+rVV10 itself. The path is the lowest over all those hops, which may be joined through copies by symmetry. Hops that looked far lower than the highest weren't climbed. No path was tried on which the atom stays behind in place of one of the sheet's, so a lower route may exist.", "lab_check": "The barriers are unchecked, as we found no measured one for a metal's passage through a known opening. Against related measurements, mostly on supported sheets or bulk crystals, r²SCAN+rVV10 missed two of our marks. Taking a top under the free atom's energy plus 0.3 eV as passable, it gave 4 of 5 reported outcomes (3 of them inferred with DFT's help), but not the only one that was blocked, Au at bilayer silica. For K on graphene it gave a binding 46% (0.46 eV) stronger, and a height just over 7% lower, than those on graphite, against marks of 25% and 7%. It met our marks on 6 bond lengths in graphene's holes (1.2% off on average; 4 are EXAFS fits of N-doped carbon powders) and on adatoms' sites and magnetism (5 of 6 right, but not Co's site).", "known_errors": "The search can miss a lower path or minimum. A second one, with other random starts and twice the effort, moved 5 of 58 random cases' barriers by over 0.1 eV: one down by 0.4 eV (53%), and four up by 8 to 14%. Another learned potential led DFT to a barrier over 0.1 eV lower in 2 of 27 (by 4 to 5%), and to such a deeper minimum in 1 of 28 (by 7% of its binding). Cells about twice as large moved 10 barriers by 0.05 eV on average (1.5% of their mean, but 45% of the smallest), and their binding energies by up to 7%, though the cases that depend most on the k-mesh weren't among them. In 4 cases VASP, on the same structures, differed by up to 0.02 eV in the barrier (at most 8%) and up to 0.13 eV in the binding energy (29% of that one).", "definitions": "A minimum counts if the guest has pulled none of the sheet's atoms from its place and lies within 3.3 Å of the defect's axis, or else only where no other was found. A landing is the lowest such one that an atom dropped from that side relaxed into, which can lie within the sheet, or at which the proposed paths stopped at over 2.2 Å from the middle on that side, if the way from there has the same top. A barrier is the path's top over that landing, so it leaves out the energy to get away again afterwards. The binding energy is the free atom's and the empty sheet's, less that of the deepest minimum that counts, which needn't lie on the path. A height is over the sheet's middle plane, as that lies about the atom. The solid metal is fcc Ir.", "empty_sheet": {"cell": "W27Se53", "unstrained_lattice_constant_A": 3.299, "faces_are_alike": false, "widest_straight_channel_radius_to_the_nuclei_A": 1.81, "cell_moment_muB": {"r²SCAN+rVV10": 0.0, "HSE06+rVV10": 0.0, "rev-vdW-DF2": 0.0, "RPBE": 0.0}, "highest_filled_and_lowest_empty_level_from_the_upper_vacuum_eV": {"r²SCAN+rVV10": [-5.37, -4.03], "HSE06+rVV10": [-5.6, -3.85]}, "about": "This is the lowest form that was found from starts near the plain cut. One whose atoms have hopped to other sites could be lower.", "largest_move_as_the_opening_relaxed_A": 0.21}, "free_atom_moment_muB": {"r²SCAN+rVV10": 3.0, "HSE06+rVV10": 3.0, "rev-vdW-DF2": 3.0, "RPBE": 3.0}, "outcome": "On the way from below the atom meets a trap, out of which it has to climb about 0.9 eV in r²SCAN+rVV10, more than the barrier from that side.", "energies": {"barrier_from_above_eV": {"r²SCAN+rVV10": 3.48, "HSE06+rVV10": 3.6, "rev-vdW-DF2": 3.35, "RPBE": 3.16}, "barrier_from_below_eV": {"r²SCAN+rVV10": 0.25, "HSE06+rVV10": 0.38, "rev-vdW-DF2": 0.23, "RPBE": 0.32}, "binding_energy_eV": {"r²SCAN+rVV10": 5.9, "HSE06+rVV10": 5.8, "rev-vdW-DF2": 6.07, "RPBE": 4.81}, "top_over_the_free_atom_eV": {"r²SCAN+rVV10": -2.43, "HSE06+rVV10": -2.2, "rev-vdW-DF2": -2.72, "RPBE": -1.65}, "deepest_minimum_over_the_solid_metal_eV": {"r²SCAN+rVV10": 1.68}, "top_over_the_solid_metal_eV": {"r²SCAN+rVV10": 5.16}, "deepest_minimum_over_an_adatom_on_the_perfect_sheet_eV": {"r²SCAN+rVV10": -3.35, "HSE06+rVV10": -3.3, "rev-vdW-DF2": -3.24, "RPBE": -2.97}, "top_over_an_adatom_on_the_perfect_sheet_eV": {"r²SCAN+rVV10": 0.12, "HSE06+rVV10": 0.31, "rev-vdW-DF2": 0.11, "RPBE": 0.2}}, "agreement": {"barrier_from_above": "The 4 functionals span 0.44 eV (13% of r²SCAN+rVV10's value), and agree on the sign.", "binding_energy": "The 4 functionals span 1.26 eV (21% of r²SCAN+rVV10's value), and agree on the sign.", "top_over_the_free_atom": "The 4 functionals span 1.07 eV (44% of r²SCAN+rVV10's value), and agree on the sign."}, "rates": {"about": "log₁₀ of the passages a second of an atom at the upper landing, by Arrhenius's law with an assumed, and not calculated, attempt frequency of 10¹³ per second. It leaves out getting away on the far side, and the atom's leaving by easier ways.", "at_100_C": {"r²SCAN+rVV10": -34.0, "HSE06+rVV10": -35.6, "rev-vdW-DF2": -32.2, "RPBE": -29.7, "spread_in_decades": 5.9}, "at_400_C": {"r²SCAN+rVV10": -13.1, "HSE06+rVV10": -14.0, "rev-vdW-DF2": -12.1, "RPBE": -10.7, "spread_in_decades": 3.3}}, "landing_from_above": {"height_A": 1.6, "nearest_neighbours_A": {"W": [2.5, 2.5, 2.55]}, "guest_hirshfeld_moment_muB": 0.55, "guest_bader_charge_e": -0.56, "largest_move_of_a_sheet_atom_A": 0.2, "cell_moment_muB": {"r²SCAN+rVV10": 1.0, "HSE06+rVV10": 1.0, "rev-vdW-DF2": 1.0, "RPBE": 1.0}, "highest_filled_and_lowest_empty_level_from_the_upper_vacuum_eV": {"r²SCAN+rVV10": [-4.98, -4.56], "HSE06+rVV10": [-5.33, -4.29]}}, "landing_from_below": {"height_A": -2.69, "nearest_neighbours_A": {"Se": [2.33, 2.33, 2.37], "W": [2.68]}, "guest_hirshfeld_moment_muB": 0.61, "guest_bader_charge_e": -0.11, "largest_move_of_a_sheet_atom_A": 0.3, "cell_moment_muB": {"r²SCAN+rVV10": 1.0, "HSE06+rVV10": 1.0, "rev-vdW-DF2": 1.0, "RPBE": 1.0}, "highest_filled_and_lowest_empty_level_from_the_upper_vacuum_eV": {"r²SCAN+rVV10": [-5.15, -4.63], "HSE06+rVV10": [-5.42, -4.33]}}, "top_of_the_path": {"height_A": -2.3, "nearest_neighbours_A": {"Se": [2.3, 2.35, 2.39], "W": [2.44]}, "guest_hirshfeld_moment_muB": 0.42, "guest_bader_charge_e": -0.2, "sheet_bonds_opened": ["Se–W from 2.52 to 3.32 Å"], "largest_move_of_a_sheet_atom_A": 0.63, "cell_moment_muB": {"r²SCAN+rVV10": 1.0, "HSE06+rVV10": 1.0, "rev-vdW-DF2": 1.0, "RPBE": 1.0}, "highest_filled_and_lowest_empty_level_from_the_upper_vacuum_eV": {"r²SCAN+rVV10": [-5.07, -4.67], "HSE06+rVV10": [-5.36, -4.45]}, "energy_of_bending_the_sheet_alone_eV": 2.87}, "path": {"about": "From above to below, in r²SCAN+rVV10, without the finer mesh. Energies count from the landing from above, and the images' include the smearing's entropy.", "steps": [{"minimum_eV": 0.0, "height_A": 1.6, "nearest_neighbours_A": {"W": [2.5, 2.5, 2.55]}}, {"hop": "climbed", "top_eV": 3.32, "images_height_A": [1.6, 1.32, 1.23, 0.31, -0.21, -0.62, -0.65, -0.74, -1.21], "images_eV": [0.0, 0.59, 2.11, 3.02, 2.79, 3.32, 2.63, 2.75, 2.61], "images_cell_moment_muB": [1.0, 1.0, 1.0, 1.0, 1.0, 1.0, 1.0, 1.0, 1.0], "its_dips_relaxed": [{"minimum_eV": 2.79, "height_A": -0.21, "nearest_neighbours_A": {"W": [2.35, 2.55, 2.62], "Se": [2.44, 2.44, 2.51]}}, {"minimum_eV": 2.41, "height_A": -0.53, "nearest_neighbours_A": {"W": [2.35, 2.91, 2.99, 3.18], "Se": [2.44, 2.47, 2.48, 2.49]}}]}, {"minimum_eV": 2.61, "height_A": -1.21, "nearest_neighbours_A": {"W": [2.29, 2.83, 2.83], "Se": [2.35, 2.35, 2.81]}}, {"hop": "climbed", "top_eV": 3.45, "images_height_A": [-1.21, -1.23, -1.69, -2.3, -2.69], "images_eV": [2.61, 2.61, 2.92, 3.45, 3.22], "images_cell_moment_muB": [1.0, 1.0, 1.0, 1.0, 1.0]}, {"minimum_eV": 3.22, "height_A": -2.69, "nearest_neighbours_A": {"Se": [2.33, 2.33, 2.37], "W": [2.68]}}], "crosses_this_far_from_the_axis_A": 1.7}, "structures": {"about": "Cartesian positions in Å, from r²SCAN+rVV10, of the guest and of 24 of the sheet's atoms about its way.", "cell": [[14.846, 8.572, 0.0], [-14.846, 8.572, 0.0], [0.0, 0.0, 17.0]], "empty": ["W 3.27 -1.89 -0.04", "Se 4.90 -2.83 1.66", "W 1.53 0.88 -0.10", "Se 3.18 0.00 1.62", "Se 3.28 0.02 -1.70", "W -1.53 0.88 -0.10", "Se 0.00 0.00 -1.87", "Se -1.59 2.75 1.62", "Se -1.66 2.83 -1.70", "W 0.00 3.77 -0.04", "Se 1.59 2.75 1.62", "Se 1.66 2.83 -1.70", "W -1.63 -4.74 0.00", "Se 0.00 -5.69 1.68", "Se 0.00 -5.72 -1.65", "W -3.27 -1.89 -0.04", "Se -1.59 -2.75 1.62", "Se -1.62 -2.85 -1.70", "W 1.63 -4.74 0.00", "W 0.00 -1.77 -0.10", "Se 1.59 -2.75 1.62", "Se 1.62 -2.85 -1.70", "Se -3.18 0.00 1.62", "Se -3.28 0.02 -1.70"], "landing_from_above": ["Ir 0.07 -0.04 1.57", "W 3.29 -1.90 0.01", "Se 4.94 -2.85 1.68", "W 1.66 1.01 -0.04", "Se 3.27 0.02 1.66", "Se 3.31 0.00 -1.68", "W -1.65 0.96 -0.02", "Se -0.01 0.01 -1.70", "Se -1.62 2.83 1.66", "Se -1.66 2.86 -1.69", "W 0.01 3.80 -0.02", "Se 1.64 2.86 1.67", "Se 1.66 2.88 -1.73", "W -1.65 -4.76 -0.01", "Se -0.01 -5.72 1.66", "Se 0.00 -5.72 -1.67", "W -3.28 -1.91 -0.02", "Se -1.66 -2.85 1.67", "Se -1.67 -2.88 -1.73", "W 1.65 -4.77 0.00", "W -0.04 -1.95 -0.04", "Se 1.62 -2.84 1.66", "Se 1.65 -2.86 -1.68", "Se -3.26 -0.01 1.66", "Se -3.31 0.01 -1.69"], "landing_from_below": ["Ir 0.00 -2.02 -2.88", "W 3.31 -1.86 -0.07", "Se 4.90 -2.83 1.66", "W 1.56 0.84 -0.13", "Se 3.18 -0.01 1.61", "Se 3.32 0.03 -1.73", "W -1.56 0.84 -0.13", "Se 0.00 0.19 -2.04", "Se -1.59 2.72 1.61", "Se -1.68 2.85 -1.68", "W 0.00 3.77 -0.03", "Se 1.59 2.72 1.61", "Se 1.68 2.85 -1.68", "W -1.63 -4.75 -0.03", "Se 0.00 -5.67 1.66", "Se 0.00 -5.73 -1.68", "W -3.31 -1.86 -0.07", "Se -1.55 -2.71 1.51", "Se -1.87 -2.95 -1.85", "W 1.63 -4.75 -0.03", "W 0.00 -1.71 -0.21", "Se 1.55 -2.71 1.51", "Se 1.87 -2.95 -1.85", "Se -3.18 -0.01 1.61", "Se -3.32 0.04 -1.73"], "top_of_the_path": ["Ir 0.09 -2.06 -2.50", "W 3.34 -1.89 -0.14", "Se 4.89 -2.83 1.64", "W 1.55 0.87 -0.15", "Se 3.17 -0.04 1.56", "Se 3.33 0.05 -1.75", "W -1.57 0.87 -0.12", "Se -0.01 0.29 -2.08", "Se -1.59 2.73 1.62", "Se -1.69 2.89 -1.67", "W 0.00 3.78 -0.01", "Se 1.59 2.72 1.61", "Se 1.68 2.89 -1.68", "W -1.66 -4.77 -0.07", "Se 0.01 -5.64 1.61", "Se 0.00 -5.75 -1.71", "W -3.32 -1.89 -0.07", "Se -1.58 -2.75 1.53", "Se -1.98 -3.01 -1.91", "W 1.66 -4.76 -0.10", "W -0.12 -1.53 -0.13", "Se 1.53 -2.69 1.42", "Se 2.10 -3.08 -2.05", "Se -3.18 -0.02 1.61", "Se -3.33 0.04 -1.72"]}, "run_times": ["relaxation with r²SCAN+rVV10 in our DFT code (3 atoms): 8 s on 8 vCPUs (AMD EPYC).", "starting structures, relaxed by the learned potential PET-MAD-S 1.6 (80 atoms): 46 s on 4 vCPUs (AMD EPYC).", "r²SCAN+rVV10 relaxations in our DFT code, with searches for lower electronic states, 28 runs (80 to 81 atoms): 137 to 1,110 s each on 16 vCPUs (AMD EPYC, Intel Xeon).", "a search for resting places and paths, by the learned potential PET-MAD-S 1.6 (81 atoms): 1,571 s on 8 vCPUs (AMD EPYC).", "r²SCAN+rVV10 climbing elastic band in our DFT code, with a search for lower electronic states at its top, 6 runs (81 atoms): 2,637 to 6,403 s each on 16 vCPUs (AMD EPYC, Intel Xeon).", "single points in our DFT code, with searches for lower electronic states, by r²SCAN+rVV10, rev-vdW-DF2, RPBE, 5 runs (1 to 81 atoms): 139 to 1,769 s each on 16 vCPUs (AMD EPYC, Intel Xeon).", "HSE06+rVV10 single point in our DFT code, started from r²SCAN+rVV10's, with searches for lower electronic states, 3 runs (1 to 81 atoms): 32 to 58 s each on one H200.", "HSE06+rVV10 single point in our DFT code, started from r²SCAN+rVV10's, with searches for lower electronic states, 2 runs (81 atoms): 2,559 to 4,549 s each on 16 vCPUs (Intel Xeon).", "single points in our DFT code, with searches for lower electronic states, by r²SCAN+rVV10 (80 atoms): 308 s on 16 vCPUs (AMD EPYC).", "r²SCAN+rVV10 relaxation of the solid metal in our DFT code (1 atoms): 9 s on 8 vCPUs (AMD EPYC)."]}